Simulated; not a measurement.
{"formula": "Pd2Al", "space_group": "Pnma", "property": "cell", "units": {"volume": "Å³ per atom", "a": "Å", "b": "Å", "c": "Å"}, "notes": ["A calculated cell leaves out zero-point and thermal expansion, unless its method names them.", "The starting structure is a calculated one from the Materials Project, with 12 atoms in the primitive cell.", "A method without structure_from relaxed the crystal itself. Its time sums all of its runs on this crystal, with any search of magnetic orders. A method with structure_from starts from that ground state, whose runs its time leaves out, and so does one with relaxed_again_from, which then relaxes the crystal by its own method. Runs on elements and free atoms, which many crystals share, are mostly left out too. Machines differ, so like runs' times can differ severalfold. K-points are counted before symmetry."], "calculated": {"learned potentials": [{"method": "MACE-MPA-0 (a learned potential that was trained on PBE), at its own relaxed structure and not DFT's", "program": "UPET 0.3.1; MACE 0.3.16; ASE 3.30", "calculation": "a look by learned potentials", "values": {"volume": 14.76}, "vCPU_hours": 0.43, "longest_run": "The learned potentials MACE-MPA-0, PET-MAD, PET-OMat and PET-OMATPES, relaxation in each (28 atoms): 41 s on 4 vCPUs (AMD EPYC)", "time_is_shared_with": ["PET-MAD", "PET-OMATPES", "PET-OMat"]}, {"method": "PET-MAD (a learned potential that was trained on r²SCAN), at its own relaxed structure and not DFT's", "program": "UPET 0.3.1; MACE 0.3.16; ASE 3.30", "calculation": "a look by learned potentials", "values": {"volume": 14.35}, "vCPU_hours": 0.43, "longest_run": "The learned potentials MACE-MPA-0, PET-MAD, PET-OMat and PET-OMATPES, relaxation in each (28 atoms): 41 s on 4 vCPUs (AMD EPYC)", "time_is_shared_with": ["PET-OMATPES", "PET-OMat", "MACE-MPA-0"]}, {"method": "PET-OMat (a learned potential that was trained on PBE), at its own relaxed structure and not DFT's", "program": "UPET 0.3.1; MACE 0.3.16; ASE 3.30", "calculation": "a look by learned potentials", "values": {"volume": 14.71}, "vCPU_hours": 0.43, "longest_run": "The learned potentials MACE-MPA-0, PET-MAD, PET-OMat and PET-OMATPES, relaxation in each (28 atoms): 41 s on 4 vCPUs (AMD EPYC)", "time_is_shared_with": ["PET-MAD", "PET-OMATPES", "MACE-MPA-0"]}, {"method": "PET-OMATPES (a learned potential that was trained on r²SCAN), at its own relaxed structure and not DFT's", "program": "UPET 0.3.1; MACE 0.3.16; ASE 3.30", "calculation": "a look by learned potentials", "values": {"volume": 14.37}, "vCPU_hours": 0.43, "longest_run": "The learned potentials MACE-MPA-0, PET-MAD, PET-OMat and PET-OMATPES, relaxation in each (28 atoms): 41 s on 4 vCPUs (AMD EPYC)", "time_is_shared_with": ["PET-MAD", "PET-OMat", "MACE-MPA-0"]}], "the local density approximation": [{"method": "LDA", "program": "our DFT code", "values": {"volume": 13.76, "a": 5.34, "b": 4.021, "c": 7.692}, "vCPU_hours": 0.26, "longest_run": "Our DFT code, LDA single point (12 atoms, 540 k-points): 36 s on 4 vCPUs (AMD EPYC)"}], "GGAs": [{"method": "AM05", "program": "VASP 6.6.1", "values": {"volume": 14.09, "a": 5.373, "b": 4.05, "c": 7.771}}, {"method": "BLYP", "program": "our DFT code", "values": {"volume": 15.56, "a": 5.712, "b": 4.113, "c": 7.945}, "vCPU_hours": 0.27, "longest_run": "Our DFT code, BLYP single point with band energies (12 atoms, 240 k-points, bands at 212 k-points): 34 s on 16 vCPUs (AMD EPYC)"}, {"method": "PBE", "program": "VASP 6.6.1", "values": {"volume": 14.72, "a": 5.478, "b": 4.097, "c": 7.871}}, {"method": "PBE", "program": "our DFT code", "values": {"volume": 14.72, "a": 5.48, "b": 4.096, "c": 7.868}, "vCPU_hours": 0.15, "longest_run": "Our DFT code, PBE single point (12 atoms, 504 k-points): 25 s on 4 vCPUs (AMD EPYC)"}, {"method": "PBEsol", "program": "our DFT code", "values": {"volume": 14.13, "a": 5.384, "b": 4.06, "c": 7.76}, "vCPU_hours": 0.32, "longest_run": "Our DFT code, PBEsol single point (12 atoms, 540 k-points): 36 s on 4 vCPUs (AMD EPYC)"}, {"method": "PBEsol", "program": "VASP 6.6.1", "values": {"volume": 14.14, "a": 5.387, "b": 4.051, "c": 7.778}}, {"method": "revPBE", "program": "our DFT code", "values": {"volume": 14.97, "a": 5.506, "b": 4.128, "c": 7.903}, "vCPU_hours": 0.27, "longest_run": "Our DFT code, revPBE single point (12 atoms, 490 k-points): 31 s on 4 vCPUs (AMD EPYC)"}, {"method": "RPBE", "program": "our DFT code", "values": {"volume": 15.07, "a": 5.518, "b": 4.139, "c": 7.916}, "vCPU_hours": 0.29, "longest_run": "Our DFT code, RPBE single point (12 atoms, 490 k-points): 35 s on 4 vCPUs (AMD EPYC)"}], "GGAs with dispersion forces": [{"method": "BEEF-vdW", "program": "VASP 6.6.1", "values": {"volume": 15.0, "a": 5.513, "b": 4.132, "c": 7.9}}, {"method": "optB86b-vdW", "program": "VASP 6.6.1", "values": {"volume": 14.42, "a": 5.435, "b": 4.073, "c": 7.819}}, {"method": "optB88-vdW", "program": "VASP 6.6.1", "values": {"volume": 14.7, "a": 5.498, "b": 4.086, "c": 7.854}}, {"method": "PBE+D3", "program": "our DFT code", "values": {"volume": 14.14, "a": 5.388, "b": 4.061, "c": 7.757}, "vCPU_hours": 0.26, "longest_run": "Our DFT code, PBE+D3 single point (12 atoms, 540 k-points): 32 s on 4 vCPUs (AMD EPYC)"}, {"method": "rev-vdW-DF2", "program": "VASP 6.6.1", "values": {"volume": 14.47, "a": 5.446, "b": 4.074, "c": 7.824}}, {"method": "revPBE+D3", "program": "our DFT code", "values": {"volume": 13.86, "a": 5.343, "b": 4.04, "c": 7.708}, "vCPU_hours": 0.3, "longest_run": "Our DFT code, revPBE+D3 single point (12 atoms, 540 k-points): 28 s on 4 vCPUs (AMD EPYC)"}, {"method": "rVV10", "program": "VASP 6.6.1", "values": {"volume": 15.02, "a": 5.521, "b": 4.13, "c": 7.908}}, {"method": "vdW-DF-cx", "program": "VASP 6.6.1", "values": {"volume": 14.24, "a": 5.402, "b": 4.06, "c": 7.793}}, {"method": "vdW-DF2", "program": "VASP 6.6.1", "values": {"volume": 16.09, "a": 5.858, "b": 4.128, "c": 7.986}}, {"method": "vdW-DF3-opt2", "program": "VASP 6.6.1", "values": {"volume": 14.42, "a": 5.44, "b": 4.07, "c": 7.815}}], "meta-GGAs": [{"method": "LAK", "program": "VASP 6.6.1", "values": {"volume": 15.15, "a": 5.554, "b": 4.142, "c": 7.902}}, {"method": "MS2", "program": "VASP 6.6.1", "values": {"volume": 14.17, "a": 5.387, "b": 4.051, "c": 7.789}}, {"method": "OFR2", "program": "VASP 6.6.1", "values": {"volume": 14.17, "a": 5.396, "b": 4.051, "c": 7.781}}, {"method": "revTPSS", "program": "VASP 6.6.1", "values": {"volume": 14.16, "a": 5.381, "b": 4.058, "c": 7.78}}, {"method": "r²SCAN", "program": "our DFT code", "values": {"volume": 14.34, "a": 5.422, "b": 4.068, "c": 7.8}, "vCPU_hours": 0.14, "longest_run": "Our DFT code, r²SCAN relaxation (12 atoms, 240 k-points, 5 steps): 28 s on 4 vCPUs (Intel Xeon 6975P-C)"}, {"method": "r²SCAN", "program": "VASP 6.6.1", "values": {"volume": 14.34, "a": 5.424, "b": 4.071, "c": 7.794}}, {"method": "r²SCAN", "program": "ABINIT 10.8.3", "values": {"volume": 14.46, "a": 5.439, "b": 4.081, "c": 7.816}}, {"method": "r²SCAN+D3", "program": "our DFT code", "values": {"volume": 14.08, "a": 5.38, "b": 4.057, "c": 7.744}, "vCPU_hours": 0.26, "longest_run": "Our DFT code, r²SCAN+D3 single point (12 atoms, 210 k-points, spin-polarised, light settings): 27 s on 4 vCPUs (AMD EPYC)"}, {"method": "r²SCAN+D4", "program": "our DFT code", "values": {"volume": 14.2, "a": 5.399, "b": 4.066, "c": 7.765}, "vCPU_hours": 0.34, "longest_run": "Our DFT code, r²SCAN+D4 single point (12 atoms, 210 k-points, spin-polarised, light settings): 38 s on 4 vCPUs (AMD EPYC)"}, {"method": "r²SCAN+rVV10", "program": "our DFT code", "values": {"volume": 14.19, "a": 5.394, "b": 4.066, "c": 7.764}, "vCPU_hours": 0.42, "longest_run": "Our DFT code, r²SCAN+rVV10 relaxation (12 atoms, 540 k-points, 4 steps): 38 s on 16 vCPUs (Intel Xeon)"}, {"method": "r²SCAN-L", "program": "VASP 6.6.1", "values": {"volume": 14.61, "a": 5.475, "b": 4.083, "c": 7.84}}, {"method": "SCAN", "program": "VASP 6.6.1", "values": {"volume": 14.12, "a": 5.394, "b": 4.046, "c": 7.762}}], "hybrid functionals": [{"method": "B3LYP", "program": "our DFT code", "values": {"volume": 15.06, "a": 5.635, "b": 4.06, "c": 7.899}, "vCPU_hours": 4.7, "longest_run": "Our DFT code, B3LYP relaxation (12 atoms, 90 k-points, 6 steps): 5.9 min on 16 vCPUs (Intel Xeon)"}, {"method": "HSE06", "program": "our DFT code", "values": {"volume": 14.35, "a": 5.463, "b": 4.037, "c": 7.81}, "vCPU_hours": 2.3, "longest_run": "Our DFT code, HSE06 relaxation (12 atoms, 90 k-points, 5 steps): 2.9 min on 16 vCPUs (AMD EPYC)"}, {"method": "HSE06", "program": "VASP 6.6.1", "values": {"volume": 14.37, "a": 5.521, "b": 4.046, "c": 7.72}}, {"method": "HSE06+D3", "program": "our DFT code", "values": {"volume": 13.65, "a": 5.334, "b": 3.999, "c": 7.678}, "vCPU_hours": 3.3, "longest_run": "Our DFT code, HSE06+D3 relaxation (12 atoms, 90 k-points, 6 steps): 6.2 min on 16 vCPUs (Intel Xeon)"}, {"method": "HSEsol", "program": "our DFT code", "values": {"volume": 13.97, "a": 5.387, "b": 4.022, "c": 7.739}, "vCPU_hours": 2.7, "longest_run": "Our DFT code, HSEsol single point (12 atoms, 90 k-points, spin-polarised): 3.7 min on 16 vCPUs (AMD EPYC)"}, {"method": "PBE0", "program": "our DFT code", "values": {"volume": 14.35, "a": 5.437, "b": 4.052, "c": 7.814}, "vCPU_hours": 4.3, "longest_run": "Our DFT code, PBE0 relaxation (12 atoms, 90 k-points, 5 steps): 7.2 min on 16 vCPUs (Intel Xeon)"}, {"method": "r²SCAN0", "program": "our DFT code", "values": {"volume": 14.14, "a": 5.437, "b": 4.015, "c": 7.773}, "vCPU_hours": 4.7, "longest_run": "Our DFT code, r²SCAN0 single point (12 atoms, 90 k-points, spin-polarised): 5.8 min on 16 vCPUs (AMD EPYC)"}, {"method": "r²SCANh", "program": "our DFT code", "values": {"volume": 14.24, "a": 5.411, "b": 4.056, "c": 7.787}, "vCPU_hours": 4.4, "longest_run": "Our DFT code, r²SCANh relaxation (12 atoms, 90 k-points, 4 steps): 9.0 min on 16 vCPUs (Intel Xeon)"}]}}